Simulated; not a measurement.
{"formula": "Mn2ZnN", "space_group": "Cmcm", "property": "Bader charges", "method": {"name": "r²SCAN, with Bader's analysis of the density", "program": "our DFT code", "known_error": "In our tests on over 100 crystals, our DFT code's and VASP's mean charges of an element differed by 0.01 e in the median, and by about 0.3 e at most, in perchlorates, where our DFT code's match a calculation with all the electrons."}, "notes": ["Sites are numbered by element in the order of the structure's list, and are given only where an element's atoms differ by 0.05 e or more.", "A Bader charge is not an oxidation state: in a salt it's usually smaller, and in an alloy it also counts how the atoms share the space.", "Our own script averages the atoms' charges, and gives any maximum of the density on a bond between two like atoms of a non-metal or metalloid to those atoms.", "Electrons between the atoms, as in an electride, count as an atom's unless the density has a maximum there.", "The remaining notes are on the crystal's structure and ground state.", "r²SCAN can give a metal moments that are too large, or that the real one lacks, and can choose the wrong order.", "r²SCAN's large moments on Mn made several metals' volumes over 5% too large in our tests."], "caution": "The crystal's structure or ground state is in some doubt; see the notes after the results.", "values": {"mean_charges_e": {"Mn": 0.93, "Zn": -0.29, "N": -1.57}, "charges_of_unlike_sites_e": {"Mn1": 0.81, "Mn2": 1.05}, "mean_basin_volumes_Å3": {"Mn": 10.8, "Zn": 15.3, "N": 10.1}}, "structure": {"cell": {"a": 2.85, "b": 15.996, "c": 4.122}, "sites": [["Mn", "4c", 0, 0.1125, 0.25], ["Mn", "4c", 0, 0.2929, 0.25], ["Zn", "4c", 0, 0.4591, 0.25], ["N", "4c", 0, 0.7009, 0.25]], "relaxed_in": "r²SCAN", "starting_structure": "a calculated one, made by putting other elements into a structure from the Materials Project or the Crystallography Open Database and relaxing it with the learned potential PET-OMat"}, "ground_state": {"method": "r²SCAN", "program": "our DFT code", "energy_above_hull_meV_per_atom": 16, "magnetic_order": "antiferromagnetic"}, "notes_on_the_results": {"notes": ["The remaining notes are on the crystal's structure and ground state.", "In its magnetic order, a distortion strains the crystal by up to 1.3% and shifts atoms by up to 0.07 Å, which is averaged out in the structure that is given."]}, "run_times": {"this_property": ["Our DFT code, r²SCAN single point with Bader charges (16 atoms, 486 k-points, spin-polarised): 81 s on 16 vCPUs (Intel Xeon)."]}}